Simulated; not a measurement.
{"formula": "La2ScTiO6", "space_group": "P2_1/c", "property": "lattice thermal conductivity", "of": {"temperature_K": 600}, "method": {"name": "the phonons' Boltzmann equation with three-phonon, four-phonon and isotope scattering but none by spins, and wave-like tunnelling between branches, on forces from r²SCAN+U", "program": "The DFT code, phono3py 4.13 and FourPhonon 1.3, with our own scripts for the force constants", "known_error": "Our test against measurement left out runs that failed such a check."}, "notes": ["The crystal is taken as perfectly ordered, and any mixing of its elements on one kind of site, as in a solid solution, would usually lower the conductivity, and greatly if their masses differ widely.", "The forces are those of the ferromagnetic state that was calculated, at 0 K. Heat that the spins carry is left out, and so is their scattering of phonons. That scattering would lower the lattice's part, above all where the spins are disordered. In our test at 300 K, MnF₂, MnO and MnTe, and NiO and Fe₂O₃ with a U, came out at 0.7 to 1.4 times their measured conductivities, but Cr₂O₃ at 3.4 times.", "Wavevectors q are in the reciprocal axes of the conventional cell.", "The remaining notes are on the crystal's structure and ground state.", "r²SCAN+U can choose the wrong magnetic order, or give one to a crystal that really has none.", "A U can give moments to a compound with one d electron that really has none, as it does the metal SrVO₃, and VO₂, whose ions really pair."], "caution": "Some of these results are doubtful; see the notes after them.", "structure": {"cell": {"a": 5.665, "b": 5.725, "c": 9.752, "beta": 124.97}, "sites": [["La", "4e", 0.2623, 0.0487, 0.7521], ["Sc", "2a", 0, 0, 0], ["Ti", "2d", 0.5, 0, 0.5], ["O", "4e", 0.162, 0.0199, 0.2539], ["O", "4e", 0.2524, 0.7006, 0.045], ["O", "4e", 0.3456, 0.2062, 0.0509]], "relaxed_in": "r²SCAN+U (U = 1.4 eV on Ti)", "starting_structure": "a calculated one from the Alexandria database"}, "values": {"conductivity_W_per_m_K": null}, "ground_state": {"method": "r²SCAN+U", "program": "dft", "energy_above_hull_meV_per_atom": 3, "magnetic_order": "ferromagnetic", "kind_of_order_is_decided_in_this_method": false}, "notes_on_the_results": {"notes": ["The conductivity isn't settled, since the fitted force constants miss the cubic forces by 29.8%, where the limit is 25%. That is a failure of the fit, which in a magnet or a metal can come of the electrons changing their state as the atoms move.", "The solution itself came to 2.72 W/(m K), as a mean over directions. That and the figures below may be far off, and count as no values. The force constants were fitted to the forces in 70 randomly displaced supercells, with Born charges found by perturbation theory with PBEsol+U, on the crystal as relaxed in that, with a U of 4 eV on Ti.", "By direction, the solution came to 3.12 W/(m K) along a, 2.29 along b and 2.73 along c.", "The heat capacity is 3.02 MJ/(m³ K). In displacements as large as classical thermal motion's, the cubic forces are 21% of the harmonic ones. The strongest bonds set that figure, which says little of a loosely held atom. Over all the modes, most of which carry little heat, the phonons' widths are on average 5.2% of their frequencies. Four-phonon collisions make 6% of the scattering of those that carry the heat.", "Half of the heat is carried by phonons below 55 cm⁻¹, and nine tenths below 267, in a spectrum that reaches 671. Half is carried by free paths of over 23 nm, in modes that hold 0.37% of the heat capacity. Half is carried by phonons that are faster than 3.1 km/s, and half by those that live longer than 6.9 ps. These medians follow whichever modes still carry the heat, so more scattering can raise them.", "By frequency, in steps of 50 cm⁻¹ from zero, the shares of the heat are 33, 46, 4, 2, 4, 3, 2 and 3%, with 3% above 400. By branch, counted from the lowest at each wavevector, the first 6 carry 23, 26, 25, 1, 2 and 1%, and the other 54 together 21%.", "These are the 8 modes with the largest shares of the heat on this mesh of 405 wavevectors, each with its number of equivalent wavevectors, its frequency, speed and lifetime, and their joint share: branch 3 at q = (1/9, 0, 0), ×2, 55 cm⁻¹, 6.5 km/s, 16 ps, 5.2%; branch 3 at q = (1/9, 0, −1/5), ×2, 51 cm⁻¹, 6.4 km/s, 15 ps, 4.5%; branch 3 at q = (1/9, 1/9, −1/5), ×4, 64 cm⁻¹, 5.9 km/s, 7.0 ps, 2.9%; branch 3 at q = (1/9, 1/9, 0), ×4, 67 cm⁻¹, 5.8 km/s, 6.9 ps, 2.9%; branch 3 at q = (0, 1/9, 0), ×2, 37 cm⁻¹, 5.4 km/s, 13 ps, 2.4%; branch 2 at q = (0, 1/9, 0), ×2, 25 cm⁻¹, 3.8 km/s, 27 ps, 2.4%; branch 3 at q = (0, 0, 1/5), ×2, 51 cm⁻¹, 5.9 km/s, 8.9 ps, 2.4%; branch 3 at q = (0, 1/9, 1/5), ×4, 68 cm⁻¹, 5.6 km/s, 5.7 ps, 2.2%. The modes nearest Γ also stand for the longer waves that the mesh misses, so their shares, and those of the lowest frequencies, depend on the mesh.", "It would be 5% higher without four-phonon scattering, the same with one isotope of each element, and the same by relaxation times, which treat every collision as resisting the flow. Tunnelling between modes gives 26% of it, or 0.72 W/(m K), which is left out of the shares of the heat above. Our own correction for the longest sound waves, which phono3py's mesh samples poorly, gives 14% of the conductivity. In grains of 100 nm, whose walls scatter every phonon, it is 2.22 W/(m K), or 82% as much. That includes 0.72 W/(m K) of tunnelling, which was calculated again with the walls' scattering added to the modes' widths. Of the heat in those grains, tunnelling aside, half is carried below 64 cm⁻¹ and nine tenths below 313, and the lowest three branches carry 66%. With tunnelling, the conductivity within such a grain is 2.45 W/(m K) along a, 1.94 along b and 2.24 along c. Tunnelling isn't calculated again for the mean values without four-phonon scattering and with one isotope of each element, but is held at 0.72 W/(m K).", "By the fitted force constants, the lowest optical mode at Γ is 90 cm⁻¹, with 94% of its kinetic energy on La; and the lowest mode of the waves that double the cell, at q = (0, 1/2, 1/2), is 66 cm⁻¹, with 77% of its kinetic energy on La and 15% on O. A mode can be low because its atoms are heavy, so these shares needn't show which atom is held most loosely.", "At 600 K its phonons are strongly damped. Heat then also shifts their frequencies, which is left out, and can change the value by a third or more.", "A separate calculation of its harmonic spectrum, by frozen waves, found no imaginary mode at its own wavevectors.", "The remaining notes are on the crystal's structure and ground state.", "The magnetic order is undecided, since the lowest states are too close to rank with confidence.", "The gap depends on the order: in r²SCAN+U and on the same k-points, another state, with opposed spins and no net moment, has a gap that is 0.15 eV wider."]}, "run_times": {"this_property": ["Drawing of randomly displaced supercells: 2 s on 4 vCPUs (Intel Xeon).", "r²SCAN+U single point, 74 runs (spin-polarised): from 36 s (60 atoms, 2×2×2 k-mesh) to 4.2 min (100 atoms, 2×2×2 k-mesh) on 16 vCPUs, summing to 2.1 h.", "PBEsol+U single point, 4 runs (20 atoms, spin-polarised): from 11 s (24 k-points, light settings) to 27 s (36 k-points) on 4 vCPUs (Intel Xeon), summing to 75 s.", "PBEsol+U single point (20 atoms, 150 k-points, spin-polarised): 18 s on 16 vCPUs (AMD EPYC).", "PBEsol+U search for the lowest filling of the orbitals, 2 runs (20 atoms, 12 k-points, spin-polarised, light settings): 10 to 80 s each on 4 vCPUs (Intel Xeon).", "PBEsol+U relaxation (20 atoms, 36 k-points, spin-polarised, 7 steps): 22 s on 16 vCPUs (AMD EPYC).", "PBEsol+U single point with band energies, 3 runs (20 atoms, 150 k-points, spin-polarised): from 15 s (bands at 15 k-points) to 22 s (bands at 97 k-points) on 16 vCPUs (AMD EPYC), summing to 57 s.", "PBEsol+U DFPT permittivity and Born charges with their ground state (20 atoms, 60 k-points, further k-points of its own for the field's response, spin-polarised): 1.9 min on 16 vCPUs (AMD EPYC).", "phono3py and FourPhonon, phonon Boltzmann transport with three-phonon scattering and randomly sampled four-phonon processes, after a fit of force constants to given forces (20 atoms, 405 three-phonon q-points): 12 min on 16 vCPUs (AMD EPYC).", "Together these used 37 vCPU-hours."]}}